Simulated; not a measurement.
{"formula": "VPd5Pt5", "space_group": "P1", "property": "Bader charges", "method": {"name": "r²SCAN, with Bader's analysis of the density", "program": "our DFT code", "known_error": "In our tests on over 100 crystals, our DFT code's and VASP's mean charges of an element differed by 0.01 e in the median, and by about 0.3 e at most, in perchlorates, where our DFT code's match a calculation with all the electrons."}, "notes": ["Sites are numbered by element in the order of the structure's list, and are given only where an element's atoms differ by 0.05 e or more.", "A Bader charge is not an oxidation state: in a salt it's usually smaller, and in an alloy it also counts how the atoms share the space.", "Our own script averages the atoms' charges, and gives any maximum of the density on a bond between two like atoms of a non-metal or metalloid to those atoms.", "Electrons between the atoms, as in an electride, count as an atom's unless the density has a maximum there.", "The values leave out spin–orbit coupling.", "The remaining notes are on the crystal's structure and ground state.", "r²SCAN can give a metal moments that are too large, or that the real one lacks, and can choose the wrong order."], "values": {"mean_charges_e": {"V": 1.38, "Pd": -0.05, "Pt": -0.22}, "charges_of_unlike_sites_e": {"Pd1": 0.01, "Pd2": 0.01, "Pd3": -0.1, "Pd4": -0.09, "Pd5": -0.09, "Pt1": -0.11, "Pt2": -0.38, "Pt3": -0.12, "Pt4": -0.28, "Pt5": -0.23}, "mean_basin_volumes_Å3": {"V": 9.6, "Pd": 14.5, "Pt": 16.3}}, "structure": {"cell": {"a": 4.778, "b": 4.783, "c": 7.311, "alpha": 90.04, "beta": 83.82, "gamma": 80.51}, "sites": [["V", "1a", 0, 0, 0], ["Pd", "1a", 0.0984, 0.7998, 0.6374], ["Pd", "1a", 0.1879, 0.6305, 0.2603], ["Pd", "1a", 0.2788, 0.4362, 0.9029], ["Pd", "1a", 0.5534, 0.8901, 0.8177], ["Pd", "1a", 0.7432, 0.532, 0.0812], ["Pt", "1a", 0.3751, 0.2555, 0.5383], ["Pt", "1a", 0.4617, 0.0756, 0.1704], ["Pt", "1a", 0.6438, 0.7128, 0.4494], ["Pt", "1a", 0.8325, 0.3356, 0.7263], ["Pt", "1a", 0.9166, 0.169, 0.352]], "relaxed_in": "r²SCAN", "starting_structure": "a calculated one from the Alexandria database"}, "ground_state": {"method": "r²SCAN", "program": "our DFT code", "energy_above_hull_meV_per_atom": 45, "magnetic_order": "ferrimagnetic"}, "run_times": {"this_property": ["Our DFT code, r²SCAN single point with Bader charges (11 atoms, 576 k-points, spin-polarised): 4.0 min on 16 vCPUs (AMD EPYC)."]}}